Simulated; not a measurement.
{"formula": "Cs2Rb4ZnFeO5", "space_group": "Cm", "property": "orbital make-up of the electronic states", "method": {"name": "r²SCAN+U (U = 2.5 eV on Fe), with Löwdin's projections of the states", "program": "our DFT code", "known_error": "In our tests on eleven compounds of Cr to Ni, VASP's U, which acts on other orbitals than our DFT code's, gave the d states 1 to 9 points more of the valence edge, in one made the lowest empty state another band's, and moved the d states' centre up by up to 0.4 eV and the anion's p down by up to 0.6 in the five where those were compared, while another choice of orbitals often changes a share by 10 to 60% of itself."}, "notes": ["Our DFT code projects the states on free atoms' orbitals, made orthogonal by Löwdin's method, and our own script averages over energy, so counts and shares are approximate.", "A shell's centre is the mean energy of the middle 80% of its filled states, over all its element's atoms, and its marks are the means around their 10% and 90% points. Its count includes its share of the bonds, so a formally empty shell has one too.", "What a shell has below the lowest energy that is counted, as in the 2s bands of N, O and F, is left out, so its count can be short.", "In our tests against measurement (in arXiv:1505.05245 and arXiv:2007.11150), r²SCAN put the d states of Zn and Cd 1.6 to 3.2 eV too high.", "The U lowers the filled states of the shell that it acts on and raises the empty ones, so these figures depend on its size.", "The shares of the highest filled and the lowest empty state are means over any states that are degenerate with them. Those within 0.3 eV can differ, since a flatter band nearby can outweigh that state.", "The empty d shell of Cs isn't projected on, so the other atoms' shares take in part of that weight.", "These states are calculated without spin–orbit coupling, which would split Cs 5p and Rb 4p.", "The remaining notes are on the crystal's structure and ground state.", "In our tests on oxides, the gap in r²SCAN with a U missed measured ones by 0.5 eV on average, and was about as often too wide as too narrow.", "r²SCAN+U can choose the wrong magnetic order, or give one to a crystal that really has none."], "caution": "Some of these results are doubtful; see the notes after them.", "structure": {"cell": {"a": 7.142, "b": 11.977, "c": 7.031, "beta": 91.63}, "sites": [["Cs", "2a", 0, 0, 0], ["Cs", "2a", 0.3244, 0, 0.6055], ["Rb", "4b", 0.1532, 0.2643, 0.3022], ["Rb", "4b", 0.1616, 0.281, 0.8051], ["Zn", "2a", 0.4598, 0, 0.1139], ["Fe", "2a", 0.8576, 0, 0.493], ["O", "2a", 0.6631, 0, 0.3016], ["O", "4b", 0.3644, 0.1382, 0.0343], ["O", "4b", 0.4568, 0.3639, 0.5777]], "relaxed_in": "r²SCAN+U (U = 2.5 eV on Fe)", "starting_structure": "a calculated one from the Open Quantum Materials Database"}, "values": {"filled_shells": {"Cs 5p": {"electrons_per_atom": 5.9, "centre_eV": -9.17, "lower_mark_eV": -9.6, "upper_mark_eV": -8.7}, "Rb 4p": {"electrons_per_atom": 5.9, "centre_eV": -11.09, "lower_mark_eV": -11.5, "upper_mark_eV": -10.7}, "Zn 3d": {"electrons_per_atom": 9.9, "centre_eV": -5.61, "lower_mark_eV": -5.9, "upper_mark_eV": -3.8}, "Fe 3d": {"electrons_per_atom": 6.1, "centre_eV": -3.2, "lower_mark_eV": -4.9, "upper_mark_eV": -0.2}, "O 2p": {"electrons_per_atom": 5.4, "centre_eV": -1.77, "lower_mark_eV": -4.1, "upper_mark_eV": -0.7}}, "shares_within_0.3_eV_of_the_valence_band_top_percent": {"O 2p": 47, "Fe 3d": 39, "Zn 3d": 2, "the rest": 12}, "shares_within_0.3_eV_of_the_conduction_band_bottom_percent": {"O 2p": 6, "Fe 3d": 6, "Zn 3d": 1, "the rest": 87}, "shares_of_the_highest_filled_state_percent": {"O 2p": 70, "Fe 3d": 24, "Zn 3d": 1, "the rest": 5}, "shares_of_the_lowest_empty_state_percent": {"Fe 3d": 7, "O 2p": 3, "Zn 3d": 1, "the rest": 89}}, "ground_state": {"method": "r²SCAN+U", "program": "our DFT code", "energy_above_hull_meV_per_atom": 0, "magnetic_order": "antiferromagnetic"}, "notes_on_the_results": {"notes": ["Energies are from the valence-band top, and states are counted down to −12 eV, or −17 for Cs 5p, Rb 4p and Zn 3d. A shell may have gaps between its marks, so its centre is a mean and needn't be a level. Weight in a distant band can pull a mark far out, and the centre too.", "The highest energy at which Cs 5p holds most of the states is −8.60 eV, and the next band begins 2.45 eV above that. The highest energy at which Rb 4p holds most of the states is −10.50 eV, and the next band begins 0.90 eV above that.", "The rest of the states lies in shells that aren't named, such as most elements' outer s, or in no orbital, as between the atoms. At the conduction-band bottom it is so large that the named shells are a poor description. Most metals' empty p shells aren't projected on, so their neighbours' counts and shares take in part of that weight.", "The remaining notes are on the crystal's structure and ground state.", "The electrons with a U may settle in several states, and this is the lowest that a search found in this cell."]}, "run_times": {"this_property": ["Our DFT code, r²SCAN+U single point with density of states (26 atoms, 36 k-points, 324-point k-mesh for the density of states, spin-polarised): 22 min on 16 vCPUs (Intel Xeon)."]}}